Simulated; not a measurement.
{"formula": "Cu2CdGeS4", "space_group": "Pmn2_1", "property": "point defect", "of": {"defect": "S vacancy", "site": ["S", "4b", 0.2304, 0.8449, 0.863]}, "method": {"name": "DD-RSH-CAM supercell at one k-point, with the atoms held where r²SCAN left them after a search in PBEsol, and corrected for its size", "program": "VASP 6.6.1, with our DFT code for the band gap and the permittivities, and pydefect 0.10.1 for the correction", "known_error": "Seven anion vacancies' levels were 0.2 eV from measured ones on average."}, "notes": ["The remaining notes are on the crystal's structure and ground state.", "r²SCAN puts Cu's and Ag's filled d levels too high, so such a compound's gap is typically 0.6 to 1.1 eV too narrow, and can close."], "caution": "Some of these results are doubtful; see the notes after them.", "structure": {"cell": {"a": 7.698, "b": 6.536, "c": 6.293}, "sites": [["Cu", "4b", 0.2494, 0.172, 0], ["Cd", "2a", 0, 0.3423, 0.498], ["Ge", "2a", 0, 0.6776, 0.9958], ["S", "2a", 0, 0.3451, 0.9027], ["S", "2a", 0, 0.7047, 0.3523], ["S", "4b", 0.2304, 0.8449, 0.863]], "relaxed_in": "r²SCAN", "starting_structure": "a measured one from the Crystallography Open Database"}, "values": {"host_band_gap_eV": 2.23, "stable_charges": [0], "further_charges_may_be_stable": true, "transition_levels": []}, "ground_state": {"method": "r²SCAN", "program": "our DFT code", "energy_above_hull_meV_per_atom": 0, "magnetic_order": "none"}, "notes_on_the_results": {"notes": ["Charges from +2 to 0 were calculated, in a supercell of 64 atoms whose images lie 11.9 Å apart. There, at one mean-value k-point, away from Γ, VASP relaxed eight defect structures with PBEsol, and then, with r²SCAN, the best at each charge that the defect held. A relaxation stops, often at its first step in the second functional, once it is predicted to gain under 4 meV more in the first or 8 meV in the second, and that gain is counted. One that runs out of steps may have up to 50 meV left. The size correction (after Kumagai and Oba) uses a static permittivity of 9.8 to 10.7 by axis. Of three sites it is on the one that is lowest at a charge of +2, by 0.10 and 0.19 eV in PBEsol. Its other charges were started only there, and on another site its levels may differ.", "VASP then ran DD-RSH-CAM on one of the defect's structures and on the perfect cell, with the atoms held. Those are the states that were stable in r²SCAN or might become so, and the hybrid hasn't tested any other charge. The valence-band top is the perfect cell's highest level, moved by r²SCAN's step from its k-point to the true top, and the gap of 2.2 eV is DD-RSH-CAM's by our DFT code. DD-RSH-CAM's share of exact exchange falls from 100% at short range to 13% at long range, which is the inverse of the crystal's electronic permittivity, and is half way between at 0.4 Å. In our tests DD-RSH-CAM gives Cu₂O its measured gap, but makes those of CuCl, CuBr and CuI 0.5 to 0.8 eV too wide.", "The defect is neutral at every Fermi level, with no level found in the gap. No positive state was found to be stable in the gap. No negative state was found to be stable in the gap.", "Counting from the valence-band top, the study from r²SCAN's energies, in HSE06's gap of 1.7 eV, has no level in the gap.", "At a charge of 0, its nearest Ge (at first 2.24 Å away) moves about 0.4 Å inwards, its 2 nearest Cu (at first 2.30 Å away) move about 0.55 Å outwards, and its nearest Cd (at first 2.55 Å away) moves about 0.45 Å inwards.", "No run was made at a negative charge, since the search stops where PBEsol shows no level of the defect's own for more electrons, so such a state isn't ruled out."]}, "run_times": {"this_property": ["Our DFT code, r²SCAN DFPT permittivity and Born charges with their ground state (16 atoms, 72 k-points, 504-point k-mesh for the density and further k-points of its own for the field's response): 3.6 min on 16 vCPUs (AMD EPYC).", "Our DFT code, RPA@r²SCAN dielectric matrix at one q-point with its ground state (16 atoms, 2 k-points, 1,321 empty bands, 150 eV screening cutoff): 35 s on 16 vCPUs (AMD EPYC).", "Our DFT code, DD-RSH-CAM single point (16 atoms, 54 k-points): 3.0 min on 16 vCPUs (AMD EPYC).", "Our DFT code, r²SCAN single point (16 atoms, 36 k-points): 9 s on 4 vCPUs (AMD EPYC).", "Our DFT code, HSE06 single point (16 atoms, 54 k-points): 75 s on 16 vCPUs (AMD EPYC).", "Our DFT code, r²SCAN single point with band energies (16 atoms, 64 k-points, bands at 4 k-points): 14 s on 4 vCPUs (AMD EPYC).", "Our DFT code, r²SCAN DFPT Γ-point phonons, permittivity and Born charges with their ground state (16 atoms, 72 k-points, 504-point k-mesh for the density and further k-points of its own for the field's response): 3.0 min on 16 vCPUs (AMD EPYC).", "pydefect, finite-size charge corrections, 5 runs: 2 to 3 s each on 4 vCPUs (AMD EPYC), summing to 11 s.", "Its runs, timed or not, include those on the perfect crystal, and the semilocal search for the defect's structures."]}}